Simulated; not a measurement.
{"formula": "AgCr2S4", "space_group": "Fd-3m", "property": "pair of antisites", "of": {"defect": "Ag and Cr on each other's sites", "charge": 0}, "method": {"name": "r²SCAN supercell, relaxed in a fixed cell", "program": "dft", "known_error": "It wasn't checked against measurement; in our tests larger cells changed it by up to 0.52 eV, and may change it by more where the two atoms aren't neighbours or leave their sites."}, "notes": ["Two nearby atoms of unlike elements, from among Ag and Cr, were exchanged in a ferromagnetic supercell of 56 atoms that repeats every 10.1 Å, and all atoms were relaxed in the fixed cell.", "The remaining notes are on the crystal's structure and ground state.", "Without a U, r²SCAN can turn an insulating sulfide or selenide with moments into a metal, as r²SCAN did GaV₄S₈ in our tests, though most such metals had no gap in HSE06 either.", "r²SCAN can give a metal moments that are too large, or that the real one lacks, and can choose the wrong order."], "caution": "The crystal's structure or ground state is in some doubt; see the notes after the results.", "structure": {"origin_choice": 2, "cell": {"a": 10.142}, "sites": [["Ag", "8a", 0.125, 0.125, 0.125], ["Cr", "16d", 0.5, 0.5, 0.5], ["S", "32e", 0.2641, 0.2641, 0.2641]], "relaxed_in": "r²SCAN", "starting_structure": "a calculated one from the Materials Project"}, "values": {"energy_to_exchange_two_nearby_atoms_eV": 1.44}, "ground_state": {"method": "r²SCAN", "program": "dft", "energy_above_hull_meV_per_atom": 5, "magnetic_order": "ferromagnetic"}, "notes_on_the_results": {"notes": ["The pair is Ag–Cr (4.20 Å), whose exchange takes 1.44 eV.", "The mean distance to the atoms that were nearest to each site goes from 2.44 to 2.27 Å with Cr on Ag's site (4 S) and from 2.40 to 2.55 Å with Ag on Cr's site (6 S, which end at 2.45 to 2.79 Å). The distances that shorten by 0.4 Å or more, to under 3.6 Å, are 2 S–S from 3.99 to 3.58 Å.", "The exchanged atoms' moments: Cr +2.6 μB, against +2.7 on its own site. Each is counted in a sphere whose size follows the atom's shortest bond, so part of a change can come from that. It changes the crystal's net moment by +0.96 μB.", "A learned potential (PET-OMat) gave DFT its first guess, and found no other low minimum by pushing the atoms around this pair, leaving aside any in which it goes back.", "The remaining notes are on the crystal's structure and ground state.", "Learned potentials relaxed some other structures of this formula and put them higher, and DFT didn't calculate them, so one may still be lower."]}, "run_times": {"this_property": ["The learned potential PET-OMat, relaxations of a supercell with an antisite pair (56 atoms, 1 defect position): 24 s on 16 vCPUs (AMD EPYC).", "r²SCAN relaxation in a fixed cell, 2 runs (56 atoms, 3×3×3 k-mesh, spin-polarised): 1.8 min (5 steps) and 2.2 min (4 steps) on 16 vCPUs (AMD EPYC).", "r²SCAN single point, 5 runs (spin-polarised): from 10 s (14 atoms, 8×8×8 k-mesh) to 3.8 min (56 atoms, 128 k-points) on 16 vCPUs (AMD EPYC), summing to 7.6 min.", "r²SCAN single point (14 atoms, 108 k-points, spin-polarised): 14 s on 4 vCPUs (AMD EPYC).", "Together these used 3.2 vCPU-hours.", "Its runs, timed or not, include those on the perfect crystal."]}}